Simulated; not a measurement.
{"formula": "KSb2(PO4)(SO4)2", "space_group": "P-1", "property": "Seebeck coefficient against doping and temperature", "of": {"carriers": "electrons"}, "method": {"name": "Boltzmann equation at a constant relaxation time, on HSE06's bands with spin–orbit coupling, as our own script fitted them to its levels and r²SCAN's", "program": "The DFT code and BoltzTraP2 26.3.1", "known_error": "In our only tests with gaps over 1 eV in r²SCAN, on three oxides and TiCoSb, whose gaps reach 2.2 eV, it fell short of all 14 measured coefficients, typically by a third. Our checks add no k-points between the lines that a note describes, so a value can occasionally be off by several times what they show, above all where many bands cross near an edge, as in a supercell."}, "notes": ["Each mass is that of one parabolic band with as many electrons and the same conductivity or Seebeck coefficient.", "While one sign of carrier conducts, the coefficient depends on how the relaxation time changes with energy, and not on its length. The second set of values has scattering in proportion to the density of states, which in doped crystals missed measurements by more, nearly always falling short, and sometimes had the wrong sign.", "The highest power factor is sought among the dopings of 10¹⁷ to 10²¹ per cm³ that give the coefficient the carriers' own sign, and leave the Fermi level within 0.5 eV of the gap.", "Doping only moves the Fermi level in the static crystal's bands, which is crude at 10²¹ per cm³. Phonon drag and polarons are left out, and whether the crystal can be so doped or so heated isn't calculated.", "The remaining notes are on the crystal's structure and ground state.", "The gap in r²SCAN is typically 20 to 30% too narrow, by our tests."], "caution": "Some of these results are doubtful; see the notes after them.", "values": {"net_doping_per_cm3": [1e+18, 1e+19, 1e+20, 1e+21], "seebeck_coefficient_microvolt_per_K": {"300 K": [-616, -418, -221, -63], "600 K": [-687, -489, -292, -112], "900 K": [-725, -526, -328, -134]}, "seebeck_coefficient_with_scattering_by_density_of_states_microvolt_per_K": {"300 K": [-599, -401, -207, -35], "600 K": [-663, -464, -267, -75], "900 K": [-696, -498, -299, -103]}, "seebeck_coefficient_by_axis_microvolt_per_K": {"best conducting": {"300 K": [-621, -423, -226, -66], "600 K": [-692, -494, -296, -113], "900 K": [-727, -529, -331, -135]}, "second": {"300 K": [-587, -388, -191, -39], "600 K": [-657, -459, -262, -94], "900 K": [-704, -506, -309, -127]}, "third": {"300 K": [-624, -425, -224, -54], "600 K": [-683, -485, -287, -116], "900 K": [-726, -528, -330, -144]}}, "conductivity_over_relaxation_time_1e18_per_ohm_m_s": {"300 K": [0.015, 0.15, 1.4, 10], "600 K": [0.012, 0.12, 1.2, 10], "900 K": [0.01, 0.1, 1.0, 8.7]}, "conductivity_over_relaxation_time_by_axis_1e18_per_ohm_m_s": {"best conducting": {"300 K": [0.035, 0.35, 3.4, 27], "600 K": [0.03, 0.3, 2.9, 26], "900 K": [0.026, 0.26, 2.5, 22]}, "second": {"300 K": [0.0069, 0.069, 0.62, 2.8], "600 K": [0.0044, 0.044, 0.42, 2.7], "900 K": [0.0033, 0.033, 0.32, 2.4]}, "third": {"300 K": [0.0019, 0.019, 0.19, 1.1], "600 K": [0.0016, 0.015, 0.15, 1.2], "900 K": [0.0013, 0.013, 0.13, 1.1]}}, "fermi_level_above_the_conduction_band_bottom_eV": {"300 K": [-0.13, -0.07, -0.01, 0.12], "600 K": [-0.31, -0.19, -0.07, 0.1], "900 K": [-0.51, -0.33, -0.15, 0.07]}, "conductivity_mass_in_electron_masses": {"300 K": [1.9, 1.9, 2.0, 2.7], "600 K": [2.4, 2.4, 2.4, 2.8], "900 K": [2.8, 2.8, 2.8, 3.3]}, "seebeck_mass_in_electron_masses": {"300 K": [2.6, 2.6, 2.5, 2.2], "600 K": [2.2, 2.2, 2.2, 2.1], "900 K": [2.0, 2.0, 2.0, 1.7]}, "highest_power_factor_over_relaxation_time_1e10_W_per_m_K2_s": {"300 K": 7.3, "600 K": 14, "900 K": 17}, "doping_at_that_power_factor_per_cm3": {"300 K": 2e+20, "600 K": 4e+20, "900 K": 6e+20}, "seebeck_coefficient_at_that_power_factor_microvolt_per_K": {"300 K": -176, "600 K": -169, "900 K": -182}, "gap_of_these_bands_eV": 5.56}, "structure": {"cell": {"a": 5.175, "b": 7.951, "c": 12.629, "alpha": 82.52, "beta": 87.62, "gamma": 86.72}, "sites": [["K", "2i", 0.2266, 0.3402, 0.1492], ["Sb", "2i", 0.2799, 0.2332, 0.4622], ["Sb", "2i", 0.3121, 0.1968, 0.8324], ["P", "2i", 0.2336, 0.5347, 0.6429], ["S", "2i", 0.2027, 0.8882, 0.3399], ["S", "2i", 0.2395, 0.7791, 0.0188], ["O", "2i", -0.0018, 0.6904, 0.0577], ["O", "2i", 0.0137, 0.3478, 0.36], ["O", "2i", 0.0715, 0.1074, 0.6877], ["O", "2i", 0.2102, 0.4263, 0.7529], ["O", "2i", 0.2224, 0.8321, 0.4557], ["O", "2i", 0.243, 0.9445, 0.0569], ["O", "2i", 0.2493, 0.4357, 0.5476], ["O", "2i", 0.2708, 0.7799, 0.9042], ["O", "2i", 0.3135, 0.0559, 0.3112], ["O", "2i", 0.3543, 0.7611, 0.2803], ["O", "2i", 0.4643, 0.667, 0.072], ["O", "2i", 0.475, 0.6385, 0.6444]], "relaxed_in": "r²SCAN", "starting_structure": "a calculated one from the Materials Project"}, "ground_state": {"method": "r²SCAN", "program": "dft", "energy_above_hull_meV_per_atom": 0, "magnetic_order": "none"}, "notes_on_the_results": {"notes": ["The bands are r²SCAN's, corrected by a fit to HSE06's own levels at 37 k-points. Near the edges the fit misses a point that is left out of it by about 2 meV, on average.", "The bands have a gap of 5.56 eV, against a gap of 4.70 eV in r²SCAN with spin–orbit coupling.", "The sums count the calculated bands' states within 1.2 eV of the band edges, with BoltzTraP2's limit on the Fermi function's argument (fd._FD_XMAX) set to 60. For the second set, our script finds the mean squared velocity at each energy in bins of 0.005 meV, on up to eight randomly shifted k-meshes.", "BoltzTraP2 interpolated the bands from 604 k-points that symmetry leaves distinct, and misses further points near the edges by about 1 meV. The crystal's lattice planes lie up to 12.5 Å apart, so each k-point near a band edge was put on a line of 12 across the zone, at right angles to those planes. As a check, the sums were repeated with lines of half as many, and with a Fourier series that is smoother from one line to the next, each time with other random shifts. That changes the given tables of Seebeck coefficients and conductivities by 1% or less, with a coefficient's size taken as at least 86 μV/K and at most 500.", "The values without an axis are for grains of all orientations side by side. In so low a symmetry the axes are the conductivity's principal ones, which are found anew at each doping and temperature. It can conduct under 5% as well along the third as it does at best, so the coefficient there is of little use."]}, "run_times": {"this_property": ["r²SCAN+SOC single point with band energies, 7 runs (36 atoms, 24 k-points): from 39 s (bands at 7 k-points) to 3.2 min (bands at 58 k-points) on 16 vCPUs (Intel Xeon), summing to 13 min.", "Gaussian-process model of a hybrid's correction to the bands, 3 runs: 2 s each on 4 vCPUs (Intel Xeon), summing to 6 s.", "HSE06+SOC single point with band energies, 5 runs (36 atoms, 12 k-points, bands at 6 k-points, light settings): 3.0 to 3.5 min each on 32 vCPUs (Intel Xeon), summing to 17 min.", "r²SCAN+SOC single point with band energies, 6 runs (36 atoms, 24 k-points, bands at 61 k-points): 74 s to 3.9 min each on 16 vCPUs (Intel Xeon), summing to 17 min.", "BoltzTraP2, band interpolation and Boltzmann transport, 3 runs (36 atoms, 17 bands): from 28 s to 35 s (both of those: 604 irreducible k-points) on 4 vCPUs (Intel Xeon), summing to 92 s.", "Together these used 17 vCPU-hours."]}}